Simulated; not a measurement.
{"formula": "RuRh3Zn2", "space_group": "P4/mmm", "property": "Mössbauer parameters", "of": {"nucleus": "99Ru"}, "method": {"name": "r²SCAN", "program": "dft", "known_error": "In our tests its isomer shifts missed 11 measured ones by 0.06 mm/s on average, of a range of 1.9."}, "notes": ["The parameters are for atoms at rest. Velocities are for the γ ray of 89.4 keV. The coupling is eQVzz, for the excited level's tabulated quadrupole moment Q of +231 mb (Stone, IAEA, INDC(NDS)-0833, 2021).", "The isomer shift is against Ru metal, from the density at the nucleus by a straight line that is fitted to the measured shifts of 11 sites. Four of those are complex ions, which we calculated in salts of our own choice. We haven't compared this nucleus's calculated couplings with measured ones."], "structure": {"cell": {"a": 2.775, "c": 10.466}, "sites": [["Ru", "1a", 0, 0, 0], ["Rh", "1d", 0.5, 0.5, 0.5], ["Rh", "2h", 0.5, 0.5, 0.1713], ["Zn", "2g", 0, 0, 0.339]], "relaxed_in": "r²SCAN", "starting_structure": "a calculated one from the Alexandria database"}, "values": {"sites": {"Ru": {"isomer_shift_mm_per_s": -0.06, "quadrupole_coupling_mm_per_s": -0.3, "Vzz_1e21_V_per_m2": -3.91, "asymmetry": 0, "Vzz_axis": "along c"}}}, "ground_state": {"method": "r²SCAN", "program": "dft", "energy_above_hull_meV_per_atom": 64, "magnetic_order": "none"}, "notes_on_the_results": {"notes": ["By Löwdin's projections, Ru's d orbitals hold 7.14 electrons, and dxy + dx²−y² − (dxz + dyz)/2 − dz² is −0.07, with z along the axis of Vzz. These counts move charge from anions to cations, so they compare only between sites with like neighbours, and to about 0.03 electron. A positive imbalance makes Vzz more positive, but uneven p orbitals, which aren't counted, often outweigh it."]}, "run_times": {"this_property": ["r²SCAN single point with electric field gradients (6 atoms, 4,840 k-points): 11 s on 16 vCPUs (AMD EPYC).", "r²SCAN single point with electric field gradients (6 atoms, 2,312 k-points): 21 s on 4 vCPUs (AMD EPYC).", "r²SCAN single point (6 atoms, 1,176 k-points): 17 s on 4 vCPUs (AMD EPYC).", "Together these used 5.5 vCPU-minutes."]}}